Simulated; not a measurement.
{"series": "Conductors on both sides of 4 atomic planes of rock-salt TaN(001)", "what_changes": "the conductor, and with it the match of the lattices", "about": "These values are gathered from the members' own records, and the series may have further members that aren't given here. A pair of members is compared in the methods that have both. The methods disagree on it if two put it in opposite orders, each by more than any stated margin, and it's otherwise too close to tell if one is within that margin. Signs are counted likewise. A percentage is null where the mean size is within the margin. Agreement between methods doesn't show that they're right.", "quantities": [{"quantity": "the specific resistance at 300 K, in fΩ m²", "methods_and_checks": ["Landauer transmission at zero bias between perfect leads, by plane-wave DFT, with every method on one structure. The value is 1/G − (1/G₁ + 1/G₂)/2, where G₁ and G₂ are the ballistic conductances of the two leads alone. This method missed its lab check. On sharp joins of 27 pairs of elemental metals, the main method differed from the resistances measured in cold, mostly sputtered multilayers by a factor of 1.8 on average, with 16 too high, and several off by over threefold. A magnet counted by a quarter of the sum of its two spins' resistances. Without the 4 pairs that mix most in those samples the mean factor was 1.6. Where two pairs' measurements differ by over 75%, it ordered them rightly 83% of the time. Through a layer of h-BN it was many orders of magnitude under the one measurement, whose transferred sheet may not have been in clean contact. We found no usable measurement for a conducting liner, a residue or a compound's join."], "members": [{"member": "Cu(111)", "note": "5:3:5 cells of Cu:TaN:Cu, with their closest rows of metal atoms 14° apart and strains of up to 2.8%. Other forms, in r²SCAN: 2.6 (0.02 J/m² higher).", "r²SCAN": 2.49, "PBEsol": 2.24, "LAK": 2.67}, {"member": "Ir(111)", "note": "15:10:15 cells of Ir:TaN:Ir, with their closest rows of metal atoms 4° apart and strains of up to 1.5%.", "r²SCAN": 6.84, "PBEsol": 5.88, "LAK": 7.57}, {"member": "Mo(110)", "note": "7:5:7 cells of Mo:TaN:Mo, with their closest rows of metal atoms 9° apart and strains of up to 0.9%.", "r²SCAN": 4.89, "PBEsol": 4.08, "LAK": 5.52}, {"member": "Rh(111)", "note": "15:10:15 cells of Rh:TaN:Rh, with their closest rows of metal atoms 4° apart and strains of up to 2.2%. Other forms, in r²SCAN: 5.25 (0.01 J/m² higher).", "r²SCAN": 5.1, "PBEsol": 4.4, "LAK": 5.53}, {"member": "Ru(0001)", "note": "15:10:15 cells of Ru:TaN:Ru, with their closest rows of metal atoms 4° apart and strains of up to 1.8%.", "r²SCAN": 5.79, "PBEsol": 5.0, "LAK": 6.57}], "agreement": {"margin": 0.02, "all methods": {"on_each_member's_sign": {"agree": 5, "disagree": 0}, "on_each_pair's_order": {"agree": 9, "disagree": 0, "too_close_to_tell": 1}}, "PBEsol against r²SCAN": {"on_each_member's_sign": {"agree": 5, "disagree": 0}, "on_each_pair's_order": {"agree": 10, "disagree": 0}, "mean_difference": -0.702, "mean_absolute_difference_as_percent_of_the_mean_size": 14.0, "mean_absolute_difference_in_changes_between_members_as_percent_of_their_mean_size": 15.9}, "LAK against r²SCAN": {"on_each_member's_sign": {"agree": 5, "disagree": 0}, "on_each_pair's_order": {"agree": 9, "disagree": 0, "too_close_to_tell": 1}, "mean_difference": 0.55, "mean_absolute_difference_as_percent_of_the_mean_size": 11.0, "mean_absolute_difference_in_changes_between_members_as_percent_of_their_mean_size": 15.6}}}, {"quantity": "the work of adhesion (the least, where several interfaces were parted), in J/m²", "methods_and_checks": ["Plane-wave DFT, at 0 K, with the other methods as single points. Works of adhesion missed our lab check, on 12 similar pairs, nearly all with Cu. Clean cells at 0 K differed from the measurements, most of which were made hot, by 99% of their size on average (10 too high)."], "members": [{"member": "Cu(111)", "note": "5:3:5 cells of Cu:TaN:Cu, with their closest rows of metal atoms 14° apart and strains of up to 2.8%.", "r²SCAN": 2.38, "PBEsol": 2.31, "RPBE": 1.22}, {"member": "Ir(111)", "note": "15:10:15 cells of Ir:TaN:Ir, with their closest rows of metal atoms 4° apart and strains of up to 1.5%.", "r²SCAN": 4.19, "PBEsol": 4.04, "RPBE": 3.28}, {"member": "Mo(110)", "note": "7:5:7 cells of Mo:TaN:Mo, with their closest rows of metal atoms 9° apart and strains of up to 0.9%.", "r²SCAN": 3.47, "PBEsol": 3.59, "RPBE": 2.81}, {"member": "Rh(111)", "note": "15:10:15 cells of Rh:TaN:Rh, with their closest rows of metal atoms 4° apart and strains of up to 2.2%.", "r²SCAN": 4.14, "PBEsol": 4.17, "RPBE": 3.19}, {"member": "Ru(0001)", "note": "15:10:15 cells of Ru:TaN:Ru, with their closest rows of metal atoms 4° apart and strains of up to 1.8%.", "r²SCAN": 3.8, "PBEsol": 3.82, "RPBE": 2.96}], "agreement": {"margin": 0.05, "all methods": {"on_each_member's_sign": {"agree": 5, "disagree": 0}, "on_each_pair's_order": {"agree": 9, "disagree": 1}}, "PBEsol against r²SCAN": {"on_each_member's_sign": {"agree": 5, "disagree": 0}, "on_each_pair's_order": {"agree": 9, "disagree": 0, "too_close_to_tell": 1}, "mean_difference": -0.01, "mean_absolute_difference_as_percent_of_the_mean_size": 2.2, "mean_absolute_difference_in_changes_between_members_as_percent_of_their_mean_size": 14.9}, "RPBE against r²SCAN": {"on_each_member's_sign": {"agree": 5, "disagree": 0}, "on_each_pair's_order": {"agree": 9, "disagree": 0, "too_close_to_tell": 1}, "mean_difference": -0.904, "mean_absolute_difference_as_percent_of_the_mean_size": 25.1, "mean_absolute_difference_in_changes_between_members_as_percent_of_their_mean_size": 25.9}}}]}